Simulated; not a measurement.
{"formula": "La6SbAs3Te2", "space_group": "C2/m", "property": "plasma frequency and Fermi velocity", "method": {"name": "r²SCAN+rVV10", "program": "The DFT code and BoltzTraP2 26.3.1", "known_error": "In our tests on 28 metals, its plasma frequencies missed the measured ones by 13% in the median and were mostly too high, most of all in the magnets Fe and FeSn, at 1.7 and 2.6 times the measured."}, "notes": ["BoltzTraP2 interpolated the bands from 1171 irreducible k-points. The sums over the Fermi surface are at 300 K, without spin–orbit coupling. The plasma frequency is Drude's, unscreened. All electrons are taken to have one mean free path λ, which isn't calculated. Correlations that make electrons heavier are left out."], "structure": {"cell": {"a": 19.57, "b": 4.449, "c": 8.996, "beta": 104.19}, "sites": [["La", "4i", 0.1604, 0, 0.5976], ["La", "4i", 0.1699, 0, 0.0691], ["La", "4i", 0.4953, 0, 0.2572], ["Sb", "2a", 0, 0, 0], ["As", "2c", 0, 0, 0.5], ["As", "4i", 0.3325, 0, 0.167], ["Te", "4i", 0.3323, 0, 0.6646]], "relaxed_in": "r²SCAN+rVV10", "starting_structure": "a calculated one from the Alexandria database"}, "values": {"plasma_frequency_eV": 3.31, "rms_fermi_velocity_1e5_m_per_s": 6.1, "resistivity_times_mean_free_path_1e-16_ohm_m2": 28.1, "lowest_plasma_frequency_eV": 3.15, "highest_plasma_frequency_eV": 3.44, "resistivity_times_mean_free_path_along_best_axis_1e-16_ohm_m2": 26.2, "resistivity_times_mean_free_path_along_worst_axis_1e-16_ohm_m2": 30.1}, "ground_state": {"method": "r²SCAN+rVV10", "program": "dft", "energy_above_hull_meV_per_atom": 4, "magnetic_order": "none"}, "notes_on_the_results": {"notes": ["The plasma frequency is 3.44 eV along b, 3.33 at 18° from [101] and 3.15 at 24° from [10−1], with a root mean square of 3.31. On their own k-mesh, these sums have 0.36 states per eV and atom at the Fermi level.", "The resistivity times λ is 26.2 × 10⁻¹⁶ Ω m² along b, 28.1 at 30° from the normal to the ab plane and 30.1 at 8° from [10−1], with a harmonic mean of 28.1."]}, "run_times": {"this_property": ["r²SCAN+rVV10 single point with band energies, 7 runs (12 atoms, 135 k-points): from 22 s (bands at 69 k-points) to 91 s (bands at 1,171 k-points) on 16 vCPUs (AMD EPYC), summing to 5.2 min.", "BoltzTraP2, band interpolation and Boltzmann transport, 4 runs (12 atoms, 4 bands): from 2 s (69 irreducible k-points) to 5 s (1,171 irreducible k-points) on 4 vCPUs (Intel Xeon), summing to 14 s.", "Together these used 83 vCPU-minutes."]}}